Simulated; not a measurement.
{"formula": "C4H6N8O4", "space_group": "Fdd2", "property": "band gap", "method": {"name": "HSE06, without phonons or spin–orbit coupling, but for the values that name the coupling", "program": "dft", "known_error": "In our tests on crystals of molecules or rare-gas atoms, HSE06's gap was 2 to 4.6 eV narrower than our G₀W₀'s and 3.8 narrower than one measured band gap, though 0.3 above one edge of absorption."}, "notes": ["HSE06's band edges were sought on its k-mesh, at points where the ground state's bands lie at or near their edges, and where its own levels pointed to a narrower gap. So a place that symmetry doesn't fix is usually taken from those bands, and is only rough.", "Coordinates of k are in the reciprocal axes of the conventional cell."], "structure": {"cell": {"a": 14.369, "b": 27.378, "c": 4.009}, "sites": [["C", "16b", 0.0228, 0.0258, 0], ["C", "16b", 0.116, 0.4708, 0.7828], ["H", "16b", 0.0435, 0.4064, 0.6587], ["H", "16b", 0.0431, 0.0404, 0.7586], ["H", "16b", 0.0945, 0.2935, 0.493], ["O", "16b", 0.0136, 0.344, 0.5225], ["O", "16b", 0.0968, 0.1286, 0.7028], ["N", "16b", 0.0479, 0.4436, 0.6515], ["N", "16b", 0.0501, 0.1629, 0.8133], ["N", "16b", 0.0612, 0.2096, 0.7269], ["N", "16b", 0.1033, 0.0183, 0.2123]], "relaxed_in": "r²SCAN+rVV10", "starting_structure": "a measured one from the Crystallography Open Database"}, "values": {"band_gap_eV": 4.53, "gap_type": "indirect", "valence_top_at": "zone-boundary point k = (0.5, 0.5, 0.5)", "conduction_bottom_at": "near k = (0.98, 1, 0.32)", "least_direct_gap_eV": 4.58, "least_direct_gap_at": "zone-boundary point k = (0.5, 0.5, 0.5)", "band_gap_with_spin_orbit_eV": 4.53}, "ground_state": {"method": "r²SCAN+rVV10", "program": "dft", "energy_above_hull_meV_per_atom": 432, "band_gap_eV": 3.45, "magnetic_order": "none"}, "notes_on_the_results": {"notes": ["Spin–orbit coupling doesn't change the gap in r²SCAN on this structure, and so is taken not to change HSE06's.", "The remaining notes are on the crystal's structure and ground state.", "Its volume ends 5% smaller than in the measured structure from which it began. The calculation leaves out thermal and zero-point expansion."]}, "run_times": {"this_property": ["HSE06 single point with band energies (44 atoms, 24 k-points, bands at 1 k-point): 32 s on 16 vCPUs (AMD EPYC).", "r²SCAN single point (44 atoms, 36 k-points): 21 s on 4 vCPUs (AMD EPYC).", "r²SCAN single point (44 atoms, 135 k-points): 16 s on 16 vCPUs (AMD EPYC).", "r²SCAN single point with band energies, 3 runs (44 atoms, 36 k-points): from 13 s (bands at 19 k-points) to 15 s (bands at 15 k-points) on 16 vCPUs (AMD EPYC), summing to 43 s.", "r²SCAN+SOC single point with band energies (44 atoms, 36 k-points, with a search for the band edges over many further k-points): 61 s on 16 vCPUs (AMD EPYC).", "Together these used 42 vCPU-minutes.", "Of these, the runs added for a study of the band edges with spin–orbit coupling (methods run: r²SCAN, r²SCAN+SOC) used 33 vCPU-minutes.", "A calculation may also rest on runs that weren't added for it."]}}